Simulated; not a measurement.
{"formula": "Ba2MgAg", "space_group": "Cmcm", "property": "electric field gradients and quadrupole couplings", "method": {"name": "r²SCAN", "program": "dft", "known_error": "In our tests on 74 crystals, 83 quadrupole couplings of various elements lay typically 10% from the measured ones, and within 25% four times in five, though small ones can be far off."}, "notes": ["The gradients are for atoms at rest. Vzz is the tensor's principal value of largest size. A coupling is the size of eQVzz/h, for the isotope's tabulated quadrupole moment Q (Stone, IAEA, INDC(NDS)-0833, 2021)."], "caution": "Some of these results are doubtful; see the notes after them.", "values": {"sites": {"Ba": {"Vzz_1e21_V_per_m2": 4.04, "asymmetry": 0.96, "isotope": "137Ba", "quadrupole_coupling_size_MHz": 23.0, "highest_NQR_line_MHz": 13.2}, "Mg": {"Vzz_1e21_V_per_m2": 0.54, "asymmetry": 0.59, "Vzz_axis": "at 81° to its shortest bond (to Ag)", "isotope": "25Mg", "quadrupole_coupling_size_MHz": 2.59, "highest_NQR_line_MHz": 0.734}, "Ag": {"Vzz_1e21_V_per_m2": -5.34, "asymmetry": 0.09}}}, "structure": {"cell": {"a": 10.569, "b": 8.36, "c": 6.658}, "sites": [["Ba", "8g", 0.179, 0.358, 0.25], ["Mg", "4a", 0, 0, 0], ["Ag", "4c", 0, 0.72, 0.25]], "relaxed_in": "r²SCAN", "starting_structure": "a guess, made by putting other elements into another crystal's structure, and relaxing or resizing it with learned potentials"}, "ground_state": {"method": "r²SCAN", "program": "dft", "energy_above_hull_meV_per_atom": 41, "magnetic_order": "none"}, "notes_on_the_results": {"notes": ["At Ba and Ag, a coarser mesh of k-points may change the gradient by up to a quarter, or by 0.04 × 10²¹ V/m² where it is small.", "Where the asymmetry is near 1, Vzz's sign and axis say little."]}, "run_times": {"this_property": ["r²SCAN single point with electric field gradients, 2 runs (8 atoms): 11 s (600 k-points) and 29 s (1,440 k-points) on 16 vCPUs (AMD EPYC)."]}}